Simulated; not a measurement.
{"formula": "Ta2GaC", "space_group": "P6_3/mmc", "property": "electric field gradients and quadrupole couplings", "method": {"name": "r²SCAN", "program": "dft", "known_error": "In our tests on 74 crystals, 83 quadrupole couplings of various elements lay typically 10% from the measured ones, and within 25% four times in five, though small ones can be far off."}, "notes": ["The gradients are for atoms at rest. Vzz is the tensor's principal value of largest size. A coupling is the size of eQVzz/h, for the isotope's tabulated quadrupole moment Q (Stone, IAEA, INDC(NDS)-0833, 2021).", "Spin–orbit coupling is left out, which can move the gradients at and beside Ta. In our tests it moved some heavy elements' by next to nothing, and Bi's in Bi₂Se₃ by over half."], "caution": "Some of these results are doubtful; see the notes after them.", "values": {"sites": {"Ta": {"Vzz_1e21_V_per_m2": 9.25, "asymmetry": 0.0, "isotope": "181Ta", "quadrupole_coupling_size_MHz": 709, "highest_NQR_line_MHz": 152}, "Ga": {"Vzz_1e21_V_per_m2": -12.8, "asymmetry": 0.0, "Vzz_axis": "along c", "isotope": "69Ga", "quadrupole_coupling_size_MHz": 53.0, "highest_NQR_line_MHz": 26.5}, "C": {"Vzz_1e21_V_per_m2": 0.18, "asymmetry": 0.0}}}, "structure": {"cell": {"a": 3.105, "c": 13.572}, "sites": [["Ta", "4f", "1/3", "2/3", 0.5909], ["Ga", "2c", "1/3", "2/3", 0.25], ["C", "2a", 0, 0, 0]], "relaxed_in": "r²SCAN", "starting_structure": "a calculated one from the Materials Project"}, "ground_state": {"method": "r²SCAN", "program": "dft", "energy_above_hull_meV_per_atom": 0, "magnetic_order": "none"}, "notes_on_the_results": {"notes": ["By Löwdin's projections, Ga's p orbital along the axis of Vzz holds 1.01 electrons, and the two across it 0.67 each on average. These counts move charge from anions to cations, so they compare only between sites with like neighbours, and to about 0.03 electron. They can explain a change of tens of percent in a gradient, but no smaller one.", "At Ta and C, a coarser mesh of k-points may change the gradient by up to a quarter, or by 0.04 × 10²¹ V/m² where it is small."]}, "run_times": {"this_property": ["r²SCAN single point with electric field gradients (8 atoms, 4,056 k-points): 5 s on 16 vCPUs (AMD EPYC).", "r²SCAN single point with electric field gradients (8 atoms, 2,000 k-points): 25 s on 4 vCPUs (Intel Xeon).", "r²SCAN single point (8 atoms, 1,024 k-points): 9 s on 4 vCPUs (AMD EPYC).", "Together these used 3.6 vCPU-minutes."]}}